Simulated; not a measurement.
{"formula": "Au2Zn", "space_group": "Immm", "property": "electric field gradients and quadrupole couplings", "method": {"name": "r²SCAN", "program": "dft", "known_error": "These runs use's own PAW data, which differ from the ground state's."}, "notes": ["The gradients are for atoms at rest. Vzz is the tensor's principal value of largest size. A coupling is the size of eQVzz/h, for the isotope's tabulated quadrupole moment Q (Stone, IAEA, INDC(NDS)-0833, 2021).", "Spin–orbit coupling is left out, which can move the gradients at and beside Au. In our tests it moved some heavy elements' by next to nothing, and Bi's in Bi₂Se₃ by over half."], "caution": "Some of these results are doubtful; see the notes after them.", "structure": {"cell": {"a": 2.996, "b": 3.409, "c": 9.559}, "sites": [["Au", "4i", 0, 0, 0.3465], ["Zn", "2a", 0, 0, 0]], "relaxed_in": "r²SCAN", "starting_structure": "a calculated one from the Alexandria database"}, "values": {"sites": {"Au": {"Vzz_1e21_V_per_m2": 7.31, "asymmetry": 0.24, "Vzz_axis": "along b", "isotope": "197Au", "quadrupole_coupling_size_MHz": 96.7, "highest_NQR_line_MHz": 48.8}, "Zn": {"Vzz_1e21_V_per_m2": 1.45, "asymmetry": 0.51, "isotope": "67Zn", "quadrupole_coupling_size_MHz": 4.28, "highest_NQR_line_MHz": 1.23}}}, "ground_state": {"method": "r²SCAN", "program": "dft", "energy_above_hull_meV_per_atom": 6, "magnetic_order": "none"}, "notes_on_the_results": {"notes": ["By Löwdin's projections in the DFT code, Au's d orbitals hold 9.79 electrons, and dxy + dx²−y² − (dxz + dyz)/2 − dz² is 0.00, with z along the axis of Vzz. These counts move charge from anions to cations, so they compare only between sites with like neighbours, and to about 0.03 electron. A positive imbalance makes Vzz more positive, but uneven p orbitals, which aren't counted, often outweigh it.", "The gradient at Au is less sure than the known error says. Those of linear gold(I) were 11 to 38% too small, and those of square-planar gold(III) up to 1.9 mm/s off, most of all where the measured one is near zero.", "At Zn, a coarser mesh of k-points may change the gradient by up to a quarter, or by 0.04 × 10²¹ V/m² where it is small."]}, "run_times": {"this_property": ["r²SCAN single point with electric field gradients (3 atoms, 21,168 k-points): 1.9 min on 4 vCPUs (Intel Xeon).", "r²SCAN single point with electric field gradients on a coarser k-mesh as a check (3 atoms, 9,000 k-points): 85 s on 4 vCPUs (Intel Xeon).", "r²SCAN single point (3 atoms, 4,320 k-points): 39 s on 4 vCPUs (Intel Xeon).", "Together these used 16 vCPU-minutes."]}}